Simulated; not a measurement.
{"formula": "MgScAlO4", "space_group": "R3m", "property": "effective masses", "method": {"name": "r²SCAN without spin–orbit coupling or phonons, as the bare bands' conductivity masses, averaged over each edge's carriers at 300 K", "program": "The DFT code and BoltzTraP2 26.3.1", "known_error": "In our tests against HSE06 with spin–orbit coupling, r²SCAN's mean masses were 8% off for the electrons of 12 semiconductors and 13% off for the holes of nine, which were mostly too light."}, "notes": ["A carrier's mass is the harmonic mean over directions.", "The distance to the next band is the least at one k-point, among the states within 0.1 eV of the edge.", "Values are capped at 50 mₑ. A heavier mass is only rough, and the interpolation's noise can make it far too light.", "Coordinates of k are in the reciprocal axes of the conventional cell.", "The remaining notes are on the crystal's structure and ground state.", "The gap in r²SCAN is typically 20 to 30% too narrow, by our tests."], "caution": "Some of these results are doubtful; see the notes after them.", "values": {"electron_mass_mₑ": 2.6, "electron_masses_by_direction_mₑ": {"in the ab plane": 1.8, "along c": "over 50"}, "electron_density_of_states_mass_mₑ": 9.9, "effective_density_of_conduction_states_at_300_K_per_cm3": 7.8e+20, "conduction_bottom_at": "zone-boundary point k = (0.5, 0, 0.5)", "distance_to_the_next_conduction_band_eV": 0.31, "hole_mass_mₑ": 2.7, "hole_masses_by_direction_mₑ": {"in the ab plane": 3.1, "along c": 2.2}, "hole_density_of_states_mass_mₑ": 11, "effective_density_of_valence_states_at_300_K_per_cm3": 9.2e+20, "valence_top_at": "near k = (0.29, 0.29, 0)", "distance_to_the_next_valence_band_eV": 0.19}, "structure": {"cell": {"a": 3.241, "c": 24.816}, "sites": [["Mg", "3a", 0, 0, 0], ["Sc", "3a", 0, 0, 0.2125], ["Al", "3a", 0, 0, 0.4301], ["O", "3a", 0, 0, 0.0959], ["O", "3a", 0, 0, 0.355], ["O", "3a", 0, 0, 0.5046], ["O", "3a", 0, 0, 0.9203]], "relaxed_in": "r²SCAN", "starting_structure": "a calculated one from the Materials Project"}, "ground_state": {"method": "r²SCAN", "program": "dft", "energy_above_hull_meV_per_atom": 54, "magnetic_order": "none"}, "notes_on_the_results": {"notes": ["Electrons, whose edge lies at the zone-boundary point k = (0.5, 0, 0.5): 1.75 mₑ in the ab plane and 150 along c, with a harmonic mean of 2.61. Their density-of-states mass, with all bands and valleys, is 9.87 mₑ. At the edge's own wavevector, the next band lies 1.13 eV higher. Among the states within 0.1 eV of the edge, that vertical distance falls to about 0.31 eV.", "HSE06 puts the conduction bottom at Γ, so the electrons' masses may differ from these.", "HSE06 puts the valence top at Γ, so the holes' masses may differ from these."]}, "run_times": {"this_property": ["r²SCAN single point with band energies, 6 runs (7 atoms, 121 k-points): from 5 s (bands at 1 k-point) to 19 s (bands at 301 k-points) on 4 vCPUs (AMD EPYC), summing to 79 s.", "BoltzTraP2, band interpolation and Boltzmann transport (7 atoms, 6 bands, 608 irreducible k-points): 17 s on 4 vCPUs (AMD EPYC).", "Together these used 6.4 vCPU-minutes."]}}